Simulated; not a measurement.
{"title": "Selective deposition: Ru(tmm)(CO)₃ [tricarbonyl(trimethylenemethane)ruthenium] on a layer of the inhibitor SiMe₃(NMe₂) [(dimethylamino)trimethylsilane] on bare NiSi(010), in the setting Pnma, whose b is the shortest axis", "layer": {"each_molecule_binds_by": "SiMe₃(NMe₂) → SiC₅H₁₄N* + ½ H₂", "molecules_in_the_full_cell": 1, "molecules_per_nm2": 0.9, "note": "The layer is taken as given here, whether or not it would form and last at a process's temperature."}, "notation": "A star marks what is bound to the surface, and an inhibitor's group is written as its formula in square brackets.", "series": [{"series": "Selective deposition: Ru(tmm)(CO)₃ [tricarbonyl(trimethylenemethane)ruthenium] on a layer of SiMe₃(NMe₂) [(dimethylamino)trimethylsilane] on each surface", "what_changes": "the surface"}, {"series": "Selective deposition: each precursor on a layer of SiMe₃(NMe₂) [(dimethylamino)trimethylsilane] on bare NiSi(010), in the setting Pnma, whose b is the shortest axis", "what_changes": "the precursor"}, {"series": "Selective deposition: Ru(tmm)(CO)₃ [tricarbonyl(trimethylenemethane)ruthenium] on a layer of each inhibitor on bare NiSi(010), in the setting Pnma, whose b is the shortest axis", "what_changes": "the inhibitor"}], "method": {"slab": "The slab was cut from the bulk crystal, with 5 atomic layers. The lowest 2 are held at the bulk's places. Learned potentials proposed the layer's packing. For this record DFT relaxed all but the 32 held atoms of the slab's 101 (Ni₄₀Si₄₁C₅H₁₄N), in a periodic cell of 10.18 by 11.09 Å at 90° (1.13 nm²) that is 27.5 Å high.", "dft": "Plane-wave PAW DFT, with a cutoff of 540 eV (around which the plane waves fade out), a 2×2 mesh of k-points shifted from Γ by 0.5 and 0.5 of a step, Gaussian smearing of 0.2 eV and a dipole correction. Each gas is one molecule in a box, at the same cutoff. Structures were converged on r²SCAN+rVV10's own forces, to 0.05 eV/Å, or at worst 0.1, unless a doubt says otherwise, by our optimiser, in which a learned potential only chooses the next point. Each energy is then a single point with a search for lower electronic states, magnetic ones included. The values in optB88-vdW and rev-vdW-DF2 are such single points on r²SCAN+rVV10's structures, and not those methods' own minima or saddles.", "search": "The structures were proposed by the potential PET-MAD (PET-MAD-S 1.6, learned from r²SCAN without spin), with D3(BJ) added. For binding, the whole precursor was dropped on the layer from up to 32 starts, and the lowest were briefly annealed with the layer. A reaction's own start counts as bound too, unless the potential's way in to it has a hump that would hinder it. A lower start behind such a hump is noted, or listed as a reaction if it binds by over 1.8 eV. Each search's energies count from the lowest, in DFT, of a few forms of the layer alone, among them any lower one that it had itself made. These reactions were searched, unless a note says otherwise: the sort that is fastest on the clean face and up to two others, at the roomiest places that the layer leaves, and the likeliest of a few sorts of attack on the inhibitor. For each, the precursor was lowered into the layer from up to 32 starts, held with its bonds half made, and annealed. The lowest structures were climbed to saddles, or scanned along those bonds. Where the top was low, the precursor was also drawn back out by stages, to look for a higher point on its way in. DFT then converged the best path's top and its products, but didn't follow the path between them. A saddle has a negative curvature in DFT along the reacting bonds, and may have soft unstable motions besides. Where none was reached, the top is a structure that springs held, without the springs' energy, which can lie above or below the true saddle. Where the way in has a top too, the values are for the one whose free energy at 500 K is estimated to be higher, and each rate takes whichever is higher by its own method and temperature. A second learned potential also annealed some of the best structures, and its structure is used where DFT found that clearly lower. A lower pose or path, or another reaction altogether, may exist.", "states": "All of these are r²SCAN+rVV10's, unless a key names another method. An atom's number is its place in the cell, and a bonded neighbour is any atom within about 1.3 times the sum of the covalent radii, which at a saddle can be a mere contact. Energies count from the surface before the step, with any arriving gas far away. The dipole is the whole cell's, and is positive where its positive end is on top. The room above a site is the mean distance to the inhibitors' nearest heavy atom from points 1.5, 3 and 4.5 Å above it, each counted up to 6 Å. Positions are those of the precursor and the atoms that hold it, with the vacuum along +z.", "rates": "Rates are by transition-state theory, from each named method's energies on r²SCAN+rVV10's structures, with a value for each temperature. The spread is the range of the methods' logarithms. rev-vdW-DF2 and optB88-vdW are close kin, so their agreement shows little. Gases are ideal, with their translation, rigid rotation, symmetry number and spin. Estimated vibrations come from a rule of ours, which turns a gas's rigid motions into soft vibrations and is fitted to calculated ones, so their prefactors are only typical ones. On 919 calculated states, most of them outside that fit, it misses the free energy's thermal part by 12% on average (about 13-fold in a rate at 280 °C), and by far more with bulky ligands, so it's shifted to match a like calculated state where there is one. For a bulky precursor that is bonded or reacting on an insulator's layer, that shift instead comes from fits of ours to how tightly its structure is held, made on about 4,000 calculated states. With each face left out in turn, they miss those states' thermal part by 5% on average (about threefold in a rate at 250 °C). They're less sure in the most crowded states, and at a top that is no saddle. On a conductor's layer the same fits are used, and are less sure, since they were made on insulators. They're corrected there by half of their mean miss on the clean face, for that precursor or else for others. Every site is taken to cover 0.2 nm², to match the calculated one, to ignore its neighbours and to trap each molecule that strikes it while it's empty. Desorption follows from that by detailed balance. “At once” marks a constant over kT/h, about 10¹³ s⁻¹, where this theory fails and no spread is given. A reaction's rate is how fast an unreacted site is converted for good, if that were its only reaction. A product can fall back until its by-product leaves, or until a further step uses it up, which is assumed to take a second. Only the time that a site spends unreacted is counted, so a rate can exceed that step's. The rate includes the wait for a molecule, so it can't exceed the collisions, and methods that all reach that limit may still differ on the barrier. Tunnelling, other conformers and a weakly bound molecule's free gliding are left out, so the spread isn't the whole error. These are single steps on an ideal face, and not rates of growth."}, "known_errors": ["This method's transition states missed our check against measurements: r²SCAN+rVV10 put 18 of 19, mostly of small molecules on silicon and metals, lower against the gas than experiments do, and was off by 0.38 eV on average (76% of their mean size, or 3.7 decades in a rate at 250 °C), and rev-vdW-DF2 by 0.30 eV (59%). A second check judged r²SCAN+rVV10's mean errors by pass marks that we fixed beforehand. Its measurements are mostly of small molecules, and its desorptions mostly of weakly bound ones, near 200 K. The 55 free-energy barriers to desorption from metals were 22% off, mostly too high, which passes, but is no better than guessing one value for all (rev-vdW-DF2 was 30% off, mostly too low, and misses). Without Au and Ag r²SCAN+rVV10's error is 32%, which would miss. The 31 on bare oxides and graphite were 18% off, which passes (rev-vdW-DF2 was 29% off, and misses). The 20 prefactors of desorption were 1.5 decades off, mostly too high, which only just passes, but is no better than guessing one value for all. The 16 free-energy barriers to a first reaction on metals were 26% off, mostly too low, which misses (rev-vdW-DF2 was 26% off, mostly too low, and misses). The 14 free-energy barriers to a layer's decomposition on metals were 51% off, mostly too high, which misses, and is no better than guessing one value for all (rev-vdW-DF2 was 50% off, and misses). The worst was four times too high, in a perfect layer that left its fragments no free site, and 3 more layers gave no value. The 10 chances that a precursor reacts at a collision were 4.2 decades off, too high in 8, which misses, and is no better than guessing one value for all (rev-vdW-DF2 was 4.0 decades off, too high in 8, and misses). About half of those references are our estimates from the dose that saturates a face, whereas the calculation is for its best site. The 12 chances that H₂ or CH₄ reacts at a collision with a metal were 1.6 decades off, too high in 12, which passes (rev-vdW-DF2 was 1.0 decades off, too high in 10, and passes). The 43 full layers' densities were 27% off, which misses. On metals the outcome was right for 42 of 43 molecules that react on heating, and 18 of 27 that leave whole, which misses. Another 5 of its slowest cases hadn't ended. No rate was checked for a precursor of Mo, Ru or Hf, on a native oxide, or for any precursor on a layer.", "The layer is one packing in a small periodic cell, on an ideal slab, and a missing molecule repeats in every cell. A real layer has a range of gaps, and boundaries and dirt, and can spread aside to make room. A co-reactant can also change it, as by hydrolysing a silane's remaining ligands. So these numbers don't say whether a real film grows. No barrier in a layer has been checked against a measurement.", "Forty cases on layers were searched again, from another seed and with twice the effort. In r²SCAN+rVV10, 76 bound states moved by 0.06 eV on average (5% of the binding), and three were lower by 0.2 to 0.9 eV. 126 reactions' tops moved by 0.15 eV (13% of their mean distance from the gas's level): 12 were lower by 0.2 to 1.3 eV, and 14 higher by 0.2 to 1.0. So the fastest rate at 250 °C moved over a hundredfold on 17 of 75 faces. Both searches share their potentials and their rules for sites, and can miss the same path.", "Outside the rates, energies are electronic ones, extrapolated to no smearing, with no zero-point, thermal or entropy terms and no spin–orbit coupling. They hold for this slab and coverage, and the slab's size wasn't varied for this case.", "These are calculated steps on ideal slabs, and no forecast of whether or where a film grows, even where the methods agree. A rule that we built on such steps called 22 of 50 published cases of selective deposition rightly (44%), where always saying “no selectivity” gets 25.", "The NiSi(010) slab isn't in its lowest form. The values here count from the slab as it was prepared, unless they say otherwise. We didn't test whether a state has taken a lower form."], "on_the_full_layer": {"the_layer_alone": {"room_above_the_roomiest_site_Å": 4.7, "work_function_eV": 3.29, "dipole_e_Å": 1.02}, "binding": {"value": {"quantity": "adsorption energy of the whole precursor, which is negative where it binds", "eV": {"r²SCAN+rVV10": -1.15, "optB88-vdW": -0.86, "rev-vdW-DF2": -0.8}, "agreement": "The slab's 3 methods with dispersion agree on the sign, and span 0.35 eV, or 30% of r²SCAN+rVV10's value."}, "held_by": "bonding of its C to the face's Si, bonding of its C to the face's Ni, bonding of its Ru to the face's Si, bonding of its O to the face's Ni and bonding of its Ru to the face's Ni", "shortest_distances_Å": {"its Ru to the face's Si": 2.56, "its C to the face's Ni": 1.85, "its C to the face's Si": 1.9}, "height_of_its_Ru_above_the_undisturbed_layer's_highest_heavy_atom_Å": -2.5, "bader_charge_of_the_bound_molecule_e": -1.67}, "reactions": [{"sort": "scission of its Ru–CO bond", "equation": "Ru(tmm)(CO)₃ → Ru(tmm)(CO)₂* + CO*", "outcome": "DFT converged a saddle, which in the learned potential leads from the whole precursor to the products. On the way in between the inhibitors, the potential found no hump that lay above both its own top of the reaction and a level 1.1 eV under the gas.", "values": [{"quantity": "energy of the saddle, from the layer and the gas apart", "eV": {"r²SCAN+rVV10": -0.9, "optB88-vdW": -0.67, "rev-vdW-DF2": -0.61}, "agreement": "The slab's 3 methods with dispersion agree on the sign, and span 0.29 eV, or 32% of r²SCAN+rVV10's value."}, {"quantity": "barrier, from the bound precursor to the saddle", "eV": {"r²SCAN+rVV10": 0.25, "optB88-vdW": 0.18, "rev-vdW-DF2": 0.19}, "agreement": "The slab's 3 methods with dispersion span 0.07 eV, or 28% of r²SCAN+rVV10's value."}, {"quantity": "that top less the same reaction's on the clean face, each from its own reactants apart, in its own cell and at its own best site, which needn't be the same one", "eV": {"r²SCAN+rVV10": 0.58, "optB88-vdW": 0.46, "rev-vdW-DF2": 0.54}, "agreement": "The slab's 3 methods with dispersion agree on the sign, and span 0.12 eV, or 21% of r²SCAN+rVV10's value."}, {"quantity": "reaction energy with all the products on the surface, from the layer and the gas apart", "eV": {"r²SCAN+rVV10": -1.92, "optB88-vdW": -1.72, "rev-vdW-DF2": -1.62}, "agreement": "The slab's 3 methods with dispersion agree on the sign, and span 0.30 eV, or 16% of r²SCAN+rVV10's value."}], "states": [{"state": "the reaction's top", "energy_eV": -0.9, "lengths_Å": {"Ru102–C113": 2.64, "Ru102–Si79": 3.02, "C113–Si79": 1.88}, "height_of_its_Ru_above_the_undisturbed_layer's_highest_heavy_atom_Å": -2.5, "bonded_neighbours_Å": {"Si79": "C113 1.88, Ni68 2.27, Ni72 2.28, Ni49 2.30, Ni55 2.44, Si58 2.65, Ru102 3.02", "Ru102": "C117 1.83, C115 2.05, C104 2.22, C105 2.24, C106 2.28, Si73 2.57, Si79 3.02", "C113": "O114 1.21, Si79 1.88, Ni71 2.07"}, "bader_charges_e": {"Si79": 1.07, "Ru102": 0.52, "C113": 0.13}, "work_function_eV": 3.7, "dipole_e_Å": 0.78}, {"state": "the products on the surface", "energy_eV": -1.92, "lengths_Å": {"Ru102–C113": 3.54, "Ru102–Si79": 2.63, "C113–Si79": 3.46}, "height_of_its_Ru_above_the_undisturbed_layer's_highest_heavy_atom_Å": -2.6, "bonded_neighbours_Å": {"Si79": "Ni72 2.24, Ni49 2.25, Ni68 2.31, Ni55 2.61, Si58 2.53, Si73 2.67, Ru102 2.63", "Ru102": "C117 1.83, C115 2.09, C104 2.17, C105 2.24, C106 2.28, Si73 2.54, Si79 2.63", "C113": "O114 1.15, Ni71 1.76"}, "bader_charges_e": {"Si79": 0.47, "Ru102": 0.43, "C113": 0.93}, "work_function_eV": 3.62, "dipole_e_Å": 0.83}], "positions_Å": {"the reaction's top": "Ni49 10.24 1.70 10.86; Ni55 7.72 1.09 10.78; Si58 11.05 -0.45 11.07; Ni66 12.82 -0.77 12.71; Ni68 7.48 -0.78 12.47; Ni71 10.13 3.59 12.57; Ni72 10.08 -1.44 12.92; Si73 11.84 2.02 12.77; Si79 9.23 0.65 12.64; Ru102 11.45 0.35 14.68; C103 9.58 -1.94 14.85; C104 10.17 -1.05 15.83; C105 9.66 0.26 16.03; C106 11.48 -1.25 16.31; H107 9.86 -2.99 14.98; H108 8.51 -1.81 14.80; H109 9.90 0.80 16.94; H110 8.70 0.51 15.59; H111 11.83 -0.73 17.19; H112 11.98 -2.18 16.08; C113 9.61 2.04 13.84; O114 9.32 2.81 14.72; C115 13.28 -0.56 14.53; O116 14.18 -0.84 15.24; C117 12.12 1.66 15.76; O118 12.52 2.47 16.49"}}], "not_searched": ["No further reaction was searched, since in the learned potential the precursor reacts freely with the face itself."], "rates": {"celsius": [150, 250, 350], "gas_pressure_Pa": 10, "log10_collisions_with_a_site_per_second": [4.2, 4.2, 4.1], "the_whole_molecule": {"vibrations": "estimated", "entropy_of_adsorption_J_per_mol_K_at_250_C_and_1_bar": -227, "desorption": {"log10_prefactor_per_second_at_250_C": 19.8, "arrhenius_activation_energy_eV_at_250_C": {"r²SCAN+rVV10": 1.07, "rev-vdW-DF2": 0.72, "optB88-vdW": 0.78}, "log10_rate_constant_per_second": {"r²SCAN+rVV10": [7.0, 9.5, 11.1], "rev-vdW-DF2": [11.2, 12.9, "at once"], "optB88-vdW": [10.5, 12.3, "at once"], "spread": [4.2, 3.4, null]}}, "log10_share_of_sites_taken_if_it_did_not_react": {"r²SCAN+rVV10": [-2.8, -5.3, -7.0], "rev-vdW-DF2": [-7.0, -8.7, -9.8], "optB88-vdW": [-6.3, -8.1, -9.4], "spread": [4.2, 3.4, 2.8]}}, "reactions": [{"equation": "Ru(tmm)(CO)₃ → Ru(tmm)(CO)₂* + CO*", "note": "By r²SCAN+rVV10 at 250 °C its product mostly falls back, so its rate rests on the assumed further step, and would be higher if that is quicker.", "vibrations": "estimated", "over_its_transition_state_from_the_bound_molecule": {"log10_prefactor_per_second_at_250_C": 12.9, "arrhenius_activation_energy_eV_at_250_C": {"r²SCAN+rVV10": 0.23, "rev-vdW-DF2": 0.17, "optB88-vdW": 0.16}, "log10_rate_constant_per_second": {"r²SCAN+rVV10": [10.2, 10.7, 11.0], "rev-vdW-DF2": [10.9, 11.2, 11.5], "optB88-vdW": [10.9, 11.3, 11.5], "spread": [0.7, 0.6, 0.5]}}, "log10_reverse_rate_constant_per_second": {"r²SCAN+rVV10": [0.2, 2.5, 4.1], "rev-vdW-DF2": [0.4, 2.6, 4.2], "optB88-vdW": [-0.1, 2.2, 3.8], "spread": [0.5, 0.4, 0.4]}, "log10_rate_of_first_reaching_its_product_per_site_per_second": {"r²SCAN+rVV10": [4.2, 4.1, 3.8], "rev-vdW-DF2": [3.7, 2.5, 1.7], "optB88-vdW": [4.1, 3.1, 2.2], "spread": [0.5, 1.6, 2.1]}, "log10_rate_per_site_per_second": {"r²SCAN+rVV10": [4.2, 2.8, -0.1], "rev-vdW-DF2": [3.3, -0.1, -2.5], "optB88-vdW": [4.0, 0.9, -1.7], "spread": [0.9, 2.9, 2.4]}}]}}, "notes_on_the_results": {"doubts": ["This five-layer slab takes a (1×2) distortion of up to 0.5 Å, which is calculated and not a measured one, and an adsorbate can change it."]}, "run_times": ["annealing of the layer with the learned potential PET-MAD and D3(BJ) (101 atoms): 206 s on 16 vCPUs (AMD EPYC).", "search for the precursor's poses on the layer with the learned potential PET-MAD and D3(BJ) (118 atoms): 801 s on 16 vCPUs (AMD EPYC).", "search for the precursor's reaction in the layer with the learned potential PET-MAD and D3(BJ) (118 atoms): 2,850 s on 16 vCPUs (AMD EPYC).", "r²SCAN+rVV10 relaxation of a molecule in the DFT code, with the learned potential PET-MAD choosing the steps (17 atoms): 42 s on 8 vCPUs (AMD EPYC).", "r²SCAN+rVV10 single point of a molecule in the DFT code, with a search for lower electronic states (17 atoms): 45 s on 8 vCPUs (AMD EPYC).", "r²SCAN+rVV10 relaxation, with the learned potential PET-MAD choosing the steps, 3 runs (101 to 118 atoms): 206 to 622 s each on 16 vCPUs (Intel Xeon).", "anneals by molecular dynamics, and relaxations with a learned potential, and not DFT, 3 runs (118 atoms): 39 to 125 s each on one shared H100.", "r²SCAN+rVV10 single point, with a search for lower electronic states, 4 runs (101 to 118 atoms): 982 to 1,360 s each on 16 vCPUs (AMD EPYC, Intel Xeon).", "r²SCAN+rVV10 search for a saddle in the DFT code, with the learned potential PET-MAD choosing the steps (118 atoms): 318 s on 16 vCPUs (Intel Xeon).", "rev-vdW-DF2 single point, with a search for lower electronic states, 4 runs (101 to 118 atoms): 275 to 800 s each on 16 vCPUs (AMD EPYC, Intel Xeon).", "optB88-vdW single point, with a search for lower electronic states, 4 runs (101 to 118 atoms): 362 to 1,080 s each on 16 vCPUs (AMD EPYC, Intel Xeon).", "rev-vdW-DF2 single point of a molecule in the DFT code, with a search for lower electronic states (17 atoms): 36 s on 8 vCPUs (AMD EPYC).", "optB88-vdW single point of a molecule in the DFT code, with a search for lower electronic states (17 atoms): 38 s on 8 vCPUs (AMD EPYC)."]}